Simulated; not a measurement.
{"formula": "ScCoCuSi2", "space_group": "I-4m2", "property": "orbital make-up of the electronic states", "method": {"name": "r²SCAN, with Löwdin's projections of the states", "program": "our DFT code", "known_error": "In our tests on 61 crystals, our DFT code and VASP agreed within 0.05 eV on a centre and 1 point on a share nine times in ten, but another choice of orbitals often changes a share by 10 to 60% of itself, and typically moves a centre by 0.1 eV, or by 0.3 for an early metal's d and 0.7 for a metal's p."}, "notes": ["Our DFT code projects the states on free atoms' orbitals, made orthogonal by Löwdin's method, and our own script averages over energy, so counts and shares are approximate.", "A shell's centre is the mean energy of the middle 80% of its filled states, over all its element's atoms, and its marks are the means around their 10% and 90% points. Its count includes its share of the bonds, so a formally empty shell has one too.", "Energies are from the Fermi level, and states are counted down to −12 eV, or −17 for Sc 3d and Si 3p. A shell may have gaps between its marks, so its centre is a mean and needn't be a level. Weight in a distant band can pull a mark far out, and the centre too.", "Densities of states are of both spins, and are converged to about 5%, except beside narrow peaks and in dips. Those at the Fermi level are averaged over about 0.1 eV, so beside a steep edge they take in its tail.", "The rest of the states lies in shells that aren't named, such as most elements' outer s, or in no orbital, as between the atoms. Most metals' empty p shells aren't projected on, so their neighbours' counts and shares take in part of that weight.", "The d shell of Sc is wide enough to take in part of the neighbours' states, so its weight in the filled states and at the Fermi level can be too high.", "The remaining notes are on the crystal's structure and ground state.", "r²SCAN puts the magnetic metals Cr, Fe and Co too low in energy beside many of their compounds, so one that has been made can seem unstable, most of all where that element is among its competing phases.", "r²SCAN can give a metal moments that are too large, or that the real one lacks, and can choose the wrong order."], "structure": {"cell": {"a": 3.778, "c": 9.868}, "sites": [["Sc", "2a", 0, 0, 0], ["Co", "2c", 0, 0.5, 0.25], ["Cu", "2d", 0, 0.5, 0.75], ["Si", "4e", 0, 0, 0.3829]], "relaxed_in": "r²SCAN", "starting_structure": "a calculated one from the Alexandria database"}, "values": {"filled_shells": {"Sc 3d": {"electrons_per_atom": 2.0, "centre_eV": -2.3, "lower_mark_eV": -7.0, "upper_mark_eV": -0.4}, "Co 3d": {"electrons_per_atom": 7.9, "centre_eV": -2.35, "lower_mark_eV": -4.3, "upper_mark_eV": -0.9}, "Cu 3d": {"electrons_per_atom": 9.7, "centre_eV": -4.3, "lower_mark_eV": -5.4, "upper_mark_eV": -2.8}, "Si 3p": {"electrons_per_atom": 3.3, "centre_eV": -3.96, "lower_mark_eV": -7.2, "upper_mark_eV": -1.2}}, "states_at_the_fermi_level_per_eV_per_atom": 0.31, "mean_states_per_eV_per_atom_in_ranges_from_the_fermi_level": {"−1.5 to 0 eV": 0.6, "−0.3 to 0 eV": 0.34, "0 to 0.3 eV": 0.38, "0 to 1.5 eV": 0.39}, "shares_at_the_fermi_level_percent": {"Sc 3d": 33, "Co 3d": 29, "Si 3p": 22, "Cu 3d": 5, "the rest": 11}, "states_at_the_fermi_level_per_eV_per_atom_of_its_element": {"Sc 3d": 0.5, "Co 3d": 0.45, "Cu 3d": 0.071, "Si 3p": 0.17}}, "ground_state": {"method": "r²SCAN", "program": "our DFT code", "energy_above_hull_meV_per_atom": 60, "magnetic_order": "ferromagnetic"}, "notes_on_the_results": {"notes": ["Within 1.5 eV of the Fermi level the density of states, per eV and atom and averaged over about 0.1 eV, is highest (1.02) at −1.35 eV. It stays above half of that from −1.98 to −0.68 eV, which reaches beyond those 1.5 eV. Within 1.5 eV of the Fermi level it is lowest (0.21) at +1.40 eV."]}, "run_times": {"this_property": ["Our DFT code, r²SCAN single point with density of states (5 atoms, 10×10×10 k-mesh, 19×19×19 k-mesh for the density of states, spin-polarised): 36 s on 16 vCPUs (AMD EPYC)."]}}